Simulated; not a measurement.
{"formula": "Li4TlInBi2", "space_group": "P4/mmm", "property": "relaxed structure and formation energy", "method": {"name": "r²SCAN", "program": "our DFT code", "known_error": "On compounds other than oxides and halides in our tests, it missed measured formation enthalpies by 0.06 eV per atom and volumes by 1.6% on average. Its competing phases and elements may have used any of our builds. Put on one zero, their energies agreed within 0.13 meV per atom in nine of ten, but about one magnetic run in fifty ended in another state."}, "notes": ["A learned potential took the relaxation's first steps, and DFT finished it. No distortion of lower symmetry was looked for, except any that an order of spins or orbitals brings, so the crystal may be unstable against one.", "The hull is built from a list of measured and predicted phases of these elements, in the same method. Most of those were relaxed by a learned potential and then loosely by DFT, which in a few left the potential's cell as it was.", "Without spin–orbit coupling, which lowers free atoms of Tl, Pb, Bi and Po, the cohesive energy is too high.", "A label such as Bi1 counts that element's sites, in the structure's order.", "Our list of phases has no other structure of this formula, so none was compared."], "caution": "Some of these results are doubtful; see the notes after them.", "values": {"formation_energy_eV_per_atom": -0.406, "energy_above_hull_meV_per_atom": 30, "cohesive_energy_eV_per_atom": 2.33, "band_gap_eV": 0.0, "states_at_fermi_level_per_eV_per_atom": 0.03, "unenhanced_sommerfeld_coefficient_mJ_per_K2_per_mol_of_atoms": 0.06, "density_g_per_cm3": 7.06, "volume_Å3_per_atom": 22.49, "magnetic_order": "none", "formation_energy_with_spin_orbit_eV_per_atom": -0.392, "band_gap_with_spin_orbit_eV": 0.0, "states_at_fermi_level_with_spin_orbit_per_eV_per_atom": 0.04, "dimensions_of_bonding": 3, "is_polar": false, "nearest_neighbours_Å": {"Li–Bi": 3.07, "Li–In": 3.07, "Li–Tl": 3.09}, "neighbours": {"Li": "2 In at 3.07 Å, 4 Bi (2 at 3.07 and 2 at 3.09 Å) and 2 Tl at 3.09 Å", "Tl": "8 Li at 3.09 Å and 6 Bi at 3.56 Å", "In": "8 Li at 3.07 Å and 6 Bi at 3.56 Å", "Bi1": "8 Li at 3.07 Å, 2 Tl at 3.56 Å and 4 In at 3.56 Å", "Bi2": "8 Li at 3.09 Å, 2 In at 3.56 Å and 4 Tl at 3.56 Å"}, "shortest_distances_of_other_pairs_Å": {"Li–Li": 3.52}, "lowest_mixture_of_other_formulas": [{"formula": "Li3Bi", "space_group": "P6_3/mmc", "share_of_atoms": 0.667, "formation_energy_eV_per_atom": -0.631, "structure_is_from": "the Materials Project"}, {"formula": "InBi", "space_group": "F-43m", "share_of_atoms": 0.167, "formation_energy_eV_per_atom": -0.087, "structure_is_from": "the Materials Project"}, {"formula": "Tl", "share_of_atoms": 0.115}, {"formula": "TlIn4", "space_group": "C2/m", "share_of_atoms": 0.052, "formation_energy_eV_per_atom": -0.016, "structure_is_by_analogy": true}], "energy_above_that_mixture_meV_per_atom": 30}, "structure": {"cell": {"a": 5.03, "c": 7.11}, "sites": [["Li", "4i", 0, 0.5, 0.2528], ["Tl", "1a", 0, 0, 0], ["In", "1d", 0.5, 0.5, 0.5], ["Bi", "1b", 0, 0, 0.5], ["Bi", "1c", 0.5, 0.5, 0]], "relaxed_in": "r²SCAN", "before_relaxation": {"source": "a calculated one from the Open Quantum Materials Database", "space_group": "P4/mmm", "cell": {"a": 4.995, "c": 7.059}, "sites": [["Li", "4i", 0, 0.5, 0.2503], ["Tl", "1a", 0, 0, 0], ["In", "1d", 0.5, 0.5, 0.5], ["Bi", "1b", 0, 0, 0.5], ["Bi", "1c", 0.5, 0.5, 0]]}}, "notes_on_the_results": {"notes": ["The values with spin–orbit coupling rest on a further run, with no atom moved. All the others leave it out. In our tests on six compounds, our DFT code and VASP differed by 0.01 eV per atom on average in the coupling's effect on the formation energy. The coupling's change in the states at the Fermi level is only rough, above all near a band's edge, since its tetrahedra aren't corrected for the bands' curvature. The states vary steeply with energy near the Fermi level, so their average can be far from the density at that level itself.", "The states at the Fermi level are averaged over about 0.1 eV. Its bands overlap so little that this average may be what gives it most of them, so they and the Sommerfeld coefficient are only rough.", "The formation energy is relative to bcc Li, hcp Tl, tetragonal In and rhombohedral Bi.", "The InBi in the mixture lies 63 meV per atom below a measured form, which is in space group P4/nmm (COD 9008957).", "No lower state came from starting with parallel or opposed spins.", "It has no gap, as the valence and conduction bands overlap, by at least 0.12 eV.", "With spin–orbit coupling it has no gap, as the valence and conduction bands touch. Without it there is none, as they overlap by at least 0.12 eV.", "Its bands, in r²SCAN, touch or overlap only slightly, and that functional can close a real gap."]}, "run_times": {"relaxation_and_ground_state": ["The learned potential PET-MAD, first guess at the structure, which DFT may not use (8 atoms): 14 s on 4 vCPUs (AMD EPYC).", "Our DFT code, r²SCAN single point, 10 runs: from 4 s (8 atoms, 64 k-points, light settings) to 15 s (16 atoms, 32 k-points, spin-polarised, light settings) on 4 vCPUs (Intel Xeon), summing to 1.8 min.", "Our DFT code, r²SCAN relaxation (8 atoms, 216 k-points, 5 steps): 17 s on 4 vCPUs (Intel Xeon).", "Our DFT code, r²SCAN single point with band energies, 3 runs (8 atoms, 108 k-points): from 7 s (bands at 21 k-points) to 11 s (bands at 89 k-points) on 4 vCPUs (Intel Xeon), summing to 27 s.", "Our DFT code, r²SCAN single point with band energies (8 atoms, 108 k-points, bands at 368 k-points): 4 s on 16 vCPUs (AMD EPYC).", "Our DFT code, r²SCAN single point with density of states (8 atoms, 108 k-points, 864-point k-mesh for the density of states): 14 s on 4 vCPUs (Intel Xeon).", "Our DFT code, r²SCAN+SOC single point with density of states (8 atoms, 108 k-points, 864-point k-mesh for the density of states): 42 s on 16 vCPUs (Intel Xeon).", "Our DFT code, r²SCAN+SOC single point with band energies (8 atoms, 108 k-points, bands at 12 k-points): 10 s on 16 vCPUs (Intel Xeon).", "Together these used 27 vCPU-minutes."]}}